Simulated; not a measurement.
{"formula": "Rh4Pd2Sn2B", "space_group": "I4/mmm", "property": "optical response and colour of a metal", "method": {"name": "r²SCAN", "program": "dft", "known_error": "In our tests on 21 metals, its reflectance near 633 nm missed the measured one by 4 percentage points in the median, but by 19 to 28 in copper, TiN and AuAl₂, and in an earlier test by 38 in VN."}, "notes": ["The spectrum is that of independent particles, without local fields or spin–orbit coupling. The free electrons' damping isn't calculated, but taken as 0.1 eV. The transitions between bands are smeared by 0.1 eV, and their lifetimes, which would smooth peaks and dips, are left out.", "A reflectance is a flat surface's at normal incidence, and the colour is that of its mirror reflection in daylight. They and ε are means over polarisations. The film is free-standing and has that mean ε, and the sunlight is AM1.5G. The sphere is far smaller than the wavelength, and a value for a range is a mean over photon energy.", "The lowest plasmon is taken as the first energy at which ε₁ rises through zero with an ε₂ under 2, or under 5 if that zero is sharp. The strongest peak of energy loss can lie far higher. Over 8 eV ε₁ often grazes zero, so the plasmon can be many eV wide, and another zero could have counted. Its energy hasn't been tested against measurement."], "values": {"unscreened_plasma_energy_of_free_electrons_eV": 2.36, "least_unscreened_plasma_energy_over_polarisations_eV": 1.86, "polarisation_of_plasmon_and_onset": "across c", "lowest_plasmon_eV": 17.7, "interband_onset_eV": null, "reflectance_percent": {"450 nm": 57, "550 nm": 59, "633 nm": 63, "650 nm": 63}, "permittivity_at_633_nm": {"ε1": -6.5, "ε2": 25}, "interband_ε2": {"0.5 eV": 30, "0.75 eV": 33, "1 eV": 56, "1.25 eV": 76, "1.5 eV": 41, "2 eV": 24, "3 eV": 14, "5 eV": 8.7}, "plasmonic_quality_−ε1/ε2_at_633_nm": 0.26, "colour_CIELAB": {"L*": 82, "a*": 2, "b*": 2, "C*": 3}, "sunlight_absorbed_by_an_opaque_piece_percent": 37, "daylight_through_a_10_nm_film_percent": 21, "width_of_hyperbolic_range_eV": 0.0, "absorption_of_a_small_sphere_in_water_um2_per_um3": {"400 to 700 nm": 14, "700 to 1350 nm": 2.8}, "mean_interband_ε2_from_800_to_2500_nm": 50}, "structure": {"cell": {"a": 5.74, "c": 7.977}, "sites": [["Rh", "8h", 0.2522, 0.2522, 0], ["Pd", "4e", 0, 0, 0.2607], ["Sn", "4d", 0, 0.5, 0.25], ["B", "2a", 0, 0, 0]], "relaxed_in": "r²SCAN", "starting_structure": "a calculated one from the Alexandria database"}, "ground_state": {"method": "r²SCAN", "program": "dft", "energy_above_hull_meV_per_atom": 37, "magnetic_order": "none"}, "notes_on_the_results": {"notes": ["The free electrons' plasma energy is 2.36 eV (2.6 across c and 1.9 along c). The plasmon is given for light polarised across c, where the crystal conducts best. That polarisation's ε₁ first rises through zero at 0.33 eV, but with an ε₂ of 52 that is too damped to count as a plasmon. The lowest zero that is sharp, or has little loss, is the plasmon at 17.70 eV.", "Up to 8 eV, the mean ε₂ of the transitions between bands has local peaks of 83 at 1.2 eV and 8.7 at 5.0 eV. For light polarised across c, the ε₂ of the transitions between bands is already over 1 at 0.3 eV, the lowest energy that is looked at, so no onset is given. A clear window, in which it stays under 1 just above the plasmon, is looked for only where the plasmon lies under 5 eV.", "At 633 nm, by axis, ε is −1.2 + 25i across c and −17 + 25i along c. Depending on the polarisation, it reflects 58% across c and 72% along c, a contrast of 14 points.", "Between 0.5 and 5 eV, a small sphere of it in water absorbs with its most prominent peak at 3.92 eV, where its cross-section for each volume is 51 μm² per μm³ and ε is −0.45 + 6.5i for the polarisation that absorbs most. The sphere's plasmon needs ε₁ near −3.5 and a small ε₂.", "From 7.55 eV to 7.95 eV, ε₁ is negative for one polarisation and positive for another, and that is the widest of several such stretches. But to count as hyperbolic it has to be larger in size than ε₂ in both, and no such range is 0.05 eV wide. Within that stretch it comes nearest at 7.92 eV, where ε is −0.23 + 5.1i across c and 0.27 + 5.7i along c."]}, "run_times": {"this_property": ["r²SCAN single point with independent-particle optics (9 atoms, 8×8×8 k-mesh, 139 bands, k·p interpolation between the k-points): 2.2 min on 4 vCPUs (AMD EPYC)."]}}